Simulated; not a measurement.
{"formula": "BiCrO4", "space_group": "Fddd", "property": "electric field gradients and quadrupole couplings", "method": {"name": "r²SCAN+U (U = 1 eV on Cr)", "program": "dft", "known_error": "In our tests on 74 crystals, none a known magnet or with a U, 83 quadrupole couplings lay typically 10% from the measured ones, but small ones can be far off, and in four salts with nearly degenerate d orbitals Fe's Mössbauer splittings were mostly 1.6 to 3 times too large."}, "notes": ["The gradients are for atoms at rest. Vzz is the tensor's principal value of largest size. A coupling is the size of eQVzz/h, for the isotope's tabulated quadrupole moment Q (Stone, IAEA, INDC(NDS)-0833, 2021, and for Bi arXiv:2503.19488). The gradients are calculated with harder PAW data than usual, which can change the gradients at elements other than Bi by about a tenth.", "Spin–orbit coupling is left out, which can move the gradients at and beside Bi. In our tests it moved some heavy elements' by next to nothing, and Bi's in Bi₂Se₃ by over half.", "The gradients are those of the magnetic state, whose order, uneven filling of the orbitals or slight distortion can give a site a gradient or an asymmetry that the structure's symmetry forbids. Where it makes a site's atoms differ, the largest is given. An NQR line leaves out the hyperfine field of that order, which would split it.", "The remaining notes are on the crystal's structure and ground state.", "r²SCAN+U can choose the wrong magnetic order, or give one to a crystal that really has none."], "caution": "Some of these results are doubtful; see the notes after them.", "structure": {"origin_choice": 2, "cell": {"a": 6.407, "b": 10.08, "c": 10.498}, "sites": [["Bi", "8a", 0.125, 0.125, 0.125], ["Cr", "8b", 0.125, 0.125, 0.625], ["O", "32h", 0.0461, 0.2798, 0.9587]], "relaxed_in": "r²SCAN+U (U = 1 eV on Cr)", "starting_structure": "a calculated one from the Materials Project"}, "values": {"sites": {"Bi": {"Vzz_1e21_V_per_m2": -2.33, "asymmetry": 0.2, "Vzz_axis": "along a", "isotope": "209Bi", "quadrupole_coupling_size_MHz": 23.7, "highest_NQR_line_MHz": 3.94}, "Cr": {"Vzz_1e21_V_per_m2": 9.19, "asymmetry": 0.57, "isotope": "53Cr", "quadrupole_coupling_size_MHz": 33.3, "highest_NQR_line_MHz": 17.6}, "O": {"Vzz_1e21_V_per_m2": -4.34, "asymmetry": 0.94, "isotope": "17O", "quadrupole_coupling_size_MHz": 2.68, "highest_NQR_line_MHz": 0.717}}}, "ground_state": {"method": "r²SCAN+U", "program": "dft", "energy_above_hull_meV_per_atom": 69, "magnetic_order": "ferromagnetic"}, "notes_on_the_results": {"notes": ["By Löwdin's projections, Bi's p orbital along the axis of Vzz holds 0.49 electrons, and the two across it 0.48 each on average. These counts move charge from anions to cations, so they compare only between sites with like neighbours, and to about 0.03 electron. In our tests an imbalance of under 0.2 electron followed the gradient poorly.", "At Cr and O, a coarser mesh of k-points may change the gradient by up to a quarter, or by 0.04 × 10²¹ V/m² where it is small.", "Where the asymmetry is near 1, Vzz's sign and axis say little.", "The remaining notes are on the crystal's structure and ground state.", "Another structure of this formula, one built by analogy with a form of BiVO₄, in space group I4_1/a, lies 7 meV per atom below the crystal.", "The electrons with a U may settle in several states, and this is the lowest that a search found in this cell.", "The crystal comes out as a metal with its U, which suits insulators: a U favours moments, and an order of charges or orbitals that would open a gap can be missed.", "Spin–orbit coupling takes the ground state's density of states at the Fermi level from 0.10 to 0.13 per eV per atom."]}, "run_times": {"this_property": ["r²SCAN+U single point with electric field gradients, 2 runs (12 atoms, spin-polarised, 800 eV cutoff): 73 s (500 k-points) and 1.9 min (1,215 k-points) on 16 vCPUs (Intel Xeon).", "r²SCAN+U single point (12 atoms, 500 k-points, spin-polarised): 31 s on 16 vCPUs (Intel Xeon).", "Together these used 58 vCPU-minutes."]}}